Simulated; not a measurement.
{"formula": "Hf5Al3N", "space_group": "P6_3/mcm", "property": "electric field gradients and quadrupole couplings", "method": {"name": "r²SCAN", "program": "dft", "known_error": "In our tests on 74 crystals, 83 quadrupole couplings of various elements lay typically 10% from the measured ones, and within 25% four times in five, though small ones can be far off."}, "notes": ["The gradients are for atoms at rest. Vzz is the tensor's principal value of largest size. A coupling is the size of eQVzz/h, for the isotope's tabulated quadrupole moment Q (Stone, IAEA, INDC(NDS)-0833, 2021). A site's number counts its element's sites in the structure's order.", "Spin–orbit coupling is left out, which can move the gradients at and beside Hf. In our tests it moved some heavy elements' by next to nothing, and Bi's in Bi₂Se₃ by over half."], "caution": "Some of these results are doubtful; see the notes after them.", "values": {"sites": {"Hf1": {"Vzz_1e21_V_per_m2": -13.2, "asymmetry": 0.0, "isotope": "177Hf", "quadrupole_coupling_size_MHz": 1075, "highest_NQR_line_MHz": 230}, "Hf2": {"Vzz_1e21_V_per_m2": 5.48, "asymmetry": 0.56, "isotope": "177Hf", "quadrupole_coupling_size_MHz": 447, "highest_NQR_line_MHz": 92.6}, "Al": {"Vzz_1e21_V_per_m2": 1.72, "asymmetry": 0.02, "Vzz_axis": "along c", "isotope": "27Al", "quadrupole_coupling_size_MHz": 6.09, "highest_NQR_line_MHz": 1.83}, "N": {"Vzz_1e21_V_per_m2": -1.42, "asymmetry": 0.0, "isotope": "14N", "quadrupole_coupling_size_MHz": 0.702, "highest_NQR_line_MHz": 0.527}}}, "structure": {"cell": {"a": 8.054, "c": 5.651}, "sites": [["Hf", "4d", "1/3", "2/3", 0], ["Hf", "6g", 0.225, 0, 0.25], ["Al", "6g", 0.5962, 0, 0.25], ["N", "2b", 0, 0, 0]], "relaxed_in": "r²SCAN", "starting_structure": "a calculated one from the Materials Project"}, "ground_state": {"method": "r²SCAN", "program": "dft", "energy_above_hull_meV_per_atom": 50, "magnetic_order": "none"}, "notes_on_the_results": {"notes": ["By Löwdin's projections, Al's p orbital along the axis of Vzz holds 0.80 electrons, and the two across it 0.87 each on average. These counts move charge from anions to cations, so they compare only between sites with like neighbours, and to about 0.03 electron. So small an imbalance says little about the gradient.", "At Hf1, Hf2 and N, a coarser mesh of k-points may change the gradient by up to a quarter, or by 0.04 × 10²¹ V/m² where it is small."]}, "run_times": {"this_property": ["r²SCAN single point with electric field gradients (18 atoms, 704 k-points): 15 s on 16 vCPUs (AMD EPYC).", "r²SCAN single point with electric field gradients (18 atoms, 324 k-points): 38 s on 4 vCPUs (Intel Xeon).", "r²SCAN single point (18 atoms, 324 k-points): 31 s on 4 vCPUs (AMD EPYC).", "Together these used 8.6 vCPU-minutes."]}}